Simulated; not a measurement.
{"formula": "Ca4Bi2Te", "space_group": "I-42d", "property": "large polarons", "method": {"name": "r²SCAN+rVV10, by Fröhlich's model and Feynman's solution of it, from the band masses, the Born charges and the vibrations at Γ, with the response to a field in r²SCAN", "program": "dft", "known_error": "In our tests on six simple semiconductors and halides, the electrons' coupling lay within 20% of the value that follows from measurements in five (listed by Devreese, arXiv:cond-mat/0004497) and was half of it in CuCl (whose measured phonon we took from memory), and holes, edges of d or f bands and compounds of Pb, Bi or Po weren't tested."}, "notes": ["Spin–orbit coupling is left out. Where an edge is made of the levels of Bi or Te, other than s levels, it can change that carrier's mass severalfold, and the other values change with the mass.", "Masses are in electron masses, at the polar phonons' energy from each band edge, and α is the Fröhlich coupling. The model leaves out short-range forces, which can trap a carrier whatever its α.", "Here k is in the reciprocal vectors of the cell that is given.", "The remaining notes are on the crystal's structure and ground state.", "Without spin–orbit coupling, the gap in r²SCAN+rVV10 of a compound of Pb, Bi or Po can be far wider than the real one, as it is in PbTe and Bi₂Te₃.", "With spin–orbit coupling a gap in r²SCAN+rVV10 is usually too narrow, so it needn't be nearer the real one than the gap without."], "caution": "Some of these results are doubtful; see the notes after them.", "structure": {"cell": {"a": 9.551, "c": 9.551}, "sites": [["Ca", "16e", 0.0746, 0.1758, 0.3061], ["Bi", "8d", 0.369, 0.25, 0.125], ["Te", "4a", 0, 0, 0]], "relaxed_in": "r²SCAN+rVV10", "starting_structure": "a guess, made by putting other elements into another crystal's structure, and relaxing or resizing it with learned potentials"}, "values": {"electron_frohlich_coupling": 1.22, "electron_polaron_binding_meV": 27, "electron_polaron_mass_m_e": 1.4, "hole_frohlich_coupling": 0.692, "hole_polaron_binding_meV": 15, "hole_polaron_mass_m_e": 0.42, "mean_longitudinal_polar_phonon_meV": 22}, "ground_state": {"method": "r²SCAN+rVV10", "program": "dft", "energy_above_hull_meV_per_atom": 0, "magnetic_order": "none"}, "notes_on_the_results": {"notes": ["ε∞ is 9.71 and ε₀ is 18.2, and 1/ε∞ − 1/ε₀, as a mean over directions, is 0.0481. The longitudinal polar modes that screen most lie at about 23 meV.", "Electrons, at a point near k = (0.73, 0.27, 0.2): the conductivity mass is 1.1, and α uses ⟨√m⟩² = 1.0. Summed over the polar modes, α is 1.22, and with a mean phonon of 22 meV the length √(ħ/2mω) is 12.9 Å. The polaron is bound by 27.3 meV, and its mass is 1.4.", "Holes, at Γ: the conductivity mass is 0.37, and α uses ⟨√m⟩² = 0.33, over 2 bands. Summed over the polar modes, α is 0.69, and with a mean phonon of 22 meV the length √(ħ/2mω) is 22.9 Å. The polaron is bound by 15.3 meV, and its mass is 0.42. By direction and band, the masses run from about 0.11 to 0.70 or more, so one mass stands for them only roughly.", "Each band within 0.12 eV of an edge is calculated out to 0.4 Å⁻¹ from it, and interpolated smoothly between the calculated directions. The conductivity mass is from the carriers' mean squared speed in those bands, by Boltzmann's weights. Their kT is set to two fifths of the phonons' energy, so that a parabolic band's current would be carried at that energy.", "For the coupling and the range of masses, a band is taken as a parabola in each direction, which understates α and the polaron's mass where it flattens further out. Where it doesn't reach the phonons' energy, the parabola is fitted where it comes nearest to that, and is rough. In the coupling, a split-off band counts by its Boltzmann factor at 300 K, or is left out if it's over 0.04 eV away and flat in some direction. A polaron's mass is the conductivity mass times the factor that Feynman's whole solution gives for the ellipsoid that best fits its band.", "With so narrow a calculated gap, ε∞ and a light band's mass can be far off, and the polarons' values with them."]}, "run_times": {"this_property": ["r²SCAN+rVV10 finite-difference Γ-point phonons with their ground state (14 atoms, 32 k-points): 69 s on 16 vCPUs (AMD EPYC).", "r²SCAN DFPT permittivity and Born charges with their ground state (14 atoms, 32 k-points, further k-points of its own for the field's response): 18 s on 16 vCPUs (AMD EPYC).", "r²SCAN+rVV10 single point with band energies, 2 runs (14 atoms, 3×3×3 k-mesh): 16 s (bands at 49 k-points) and 40 s (bands at 204 k-points) on 16 vCPUs (AMD EPYC).", "r²SCAN+rVV10 single point with band energies (14 atoms, 3×3×3 k-mesh, bands at 1 k-point): 10 s on 4 vCPUs (AMD EPYC).", "Together these used 39 vCPU-minutes."]}}